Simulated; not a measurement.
{"film": "amorphous InGaZnO₄ of low density (4.75 g/cm³)", "defect": "one added H", "method": "Plane-wave PAW DFT in VASP 6.6.1, with the potentials In_d, Ga_d_GW, Zn, O and H, at 450 eV, in a periodic amorphous cell of about 72 metal atoms, made self-consistent at the one k-point (¼, ¼, ¼). Each run begins with a rough one in PBEsol, which in a charged cell gives a BRMIX warning, as it starts from neutral atoms. Every run is a single point at a structure that r²SCAN relaxed in our DFT code, in a cell that a learned potential had quenched. A defect's structure is a minimum from a search about one site. It needn't be the lowest there, nor its charge the stable one. The cell has one defect for about 100 O, and a uniform background cancels any charge. Its O are matched to the perfect film's by the least movement, which also names any vacant site, and a distance from the defect is from the nearest of that site and its H. r²SCAN and LAK are meta-GGAs, and HSE06 is a screened hybrid. A shift is a core electron's binding energy, as XPS sees it, less its element's mean in the perfect cell. An initial-state shift has no hole, and is that of the depth of r²SCAN's 1s level, for the metals too. A shift with the hole comes from the cost in total energy of taking an electron from one atom's O 1s, In 3d, Ga 2p or Zn 2p shell and out of the cell, while the valence electrons relax, without spin, and the atoms and the other core electrons are held. That cost less the 1s level's depth is set against its mean over eight O, or two atoms of that metal, drawn at random from the perfect cell, and the difference is added to the initial-state shift. A defect's cell is aligned with the perfect one on the levels of the half of the atoms that lie furthest from the defect. The atoms described are any hydroxyl's O, the nearest metal to any H on metal and, where electrons are trapped, the nearby metal or pair of metals whose spheres gain most s electrons in r²SCAN. Beside an H, those must also match the metals that hold the electrons in our DFT code. If that leaves no O or no metal, the most changed one is added, which is that within 4 Å whose 1s level the defect moves most, up or down. In, Ga and Zn count as bonded to O within 2.65, 2.35 and 2.5 Å, and to H within 2.45, 2.2 and 2.25, and H to O within 1.3.", "film's_making": "The film is modelled by 8 cubic, periodic and stoichiometric cells of 168 atoms, with no surface and no hydrogen of their own. A learned potential cooled each from a melt, at 10 K/ps from 1,900 to 700 K, in a swollen box that it then released, which left it less dense, with wider voids. r²SCAN relaxed the cells to zero pressure, though a cube keeps a shear stress of about 1 GPa, and aged them: it put a vacancy (neutral, and +2) or a proton at each O, or a hydride beside each metal atom, relaxed, undid that and relaxed again, and kept any form that was over 0.04 eV lower with no O–O or metal–metal bond. A wider search can still find lower ones. A sputtered or ALD film isn't made so, and its structure may differ.", "known_errors": "An initial-state shift can have the wrong sign beside a defect: in our first 450 or so defects, r²SCAN's hole added 0.4 to 1.0 eV at a hydroxyl, and took 0.3 to 1.0 eV from a metal with trapped electrons, 0.2 ± 0.1 from a hydride's metal and 0.1 ± 0.2 from an O beside a vacancy. Beside a charged defect that was alone, with no free carriers, the shifts would be roughly 0.2 eV higher for each positive charge and lower for each negative one, which can be 100% of them, and that isn't added. The few drawn atoms leave the zero of the shifts with a hole unsure by about 0.04 eV, or 8% of a shift of 0.5 eV. In five defects' cells, a cutoff of 600 eV or four k-points moved r²SCAN's shifts by at most 0.01 eV, or 2% of their mean size. Between gases, such shifts were within about 5% of those of PySCF with all electrons, though each metal had only two or three gases. No larger cell was tried, and no second code has repeated a film.", "lab_check": "Against hydroxyls' measured O 1s shifts in eight crystalline hydroxides and oxyhydroxides, r²SCAN's were 14% (0.16 eV) off on average, mostly too small, which passes our bar of 25%. LAK's and HSE06's were 12% off. In amorphous InGaZnO₄, ZnGa₂O₄ and ZnAl₂O₄, seven separations of O 1s from a metal's line, less the same in that metal's own oxide, were 92% (0.23 eV) off in r²SCAN, which misses that bar, though the sources themselves scatter by 0.1 to 0.3 eV. The shifts of metal–metal bonds in GaSe and InSe had the right sign and were 33% too small, but are too few for a test. No shift at a vacancy or a hydride was checked.", "series": "XPS shifts: added H atoms in amorphous InGaZnO₄ of low density (4.75 g/cm³)", "cell": {"name": "cell 4, site 78", "atoms_with_no_defect": "In24 Ga24 Zn24 O96", "side_Å": 13.71, "film's_density_g/cm³": 4.75}, "charge": "−1", "hydrogen_is": "a hydroxyl", "atoms_within_4_Å_of_the_defect_or_described_below,_by_their_numbers_in_this_cell,_xyz_in_Å": "H 168: 0.00 0.00 0.00; O 78: 0.18 -0.67 0.68; Ga 33: 1.63 -1.80 0.02; Zn 59: 1.70 0.35 1.98; In 6: -1.84 -1.41 1.27; O 122: -1.88 -1.75 -0.78; O 77: 2.81 -0.48 0.63; Ga 46: -1.83 2.30 -0.35; O 157: -0.59 2.37 -1.69; O 136: 0.33 1.52 2.53; O 140: 2.04 2.27 -0.26; O 81: 1.67 -1.93 -1.76; Ga 38: -1.42 1.94 2.01; Ga 36: 3.07 0.82 -0.68; O 88: -3.11 0.93 -0.61; O 117: -2.33 0.27 2.38; Zn 52: -2.73 -0.42 -1.91; O 144: 1.34 -3.30 0.99; Zn 68: 0.93 3.57 -1.37; Ga 32: 2.07 -0.77 -3.26; O 92: -1.77 0.34 -3.54; O 86: -0.98 -2.56 2.90", "about_this_form": ["Its H is bonded as at charge +1, and metals nearby trap the two further electrons. Except in Ga-rich films with no In, such forms nearly always lie over their site's form at +1 in HSE06, even with the Fermi level at the conduction edge.", "The film doesn't go back once this defect is undone, so its changes include a lasting rearrangement."], "atoms": [{"line": "O 1s of atom 78", "is": "a hydroxyl's O", "neighbours_(and_how_many_O_each_metal_has)": "Ga at 1.96 Å (4 O), In at 2.23 Å (5 O), Zn at 2.25 Å (4 O); H at 0.969 Å", "from_the_defect_Å": 0.97, "in_the_perfect_film": "Ga at 1.85 Å (4 O), Zn at 1.99 Å (4 O), In at 2.07 Å (5 O)", "moved_from_there_Å": 0.26, "initial-state_shift_in_r²SCAN_eV": 1.12, "of_which_the_change_from_the_perfect_film_eV": 2.09, "shift_with_the_hole_eV": {"r²SCAN": 1.86, "LAK": 1.98, "HSE06": 1.88}}, {"line": "Ga 2p of atom 38", "is": "a metal with a share of the trapped electrons", "neighbours": "O at 1.87, 1.89 and 1.94 Å; nearest metal Ga at 2.42 Å", "from_the_defect_Å": 3.14, "in_the_perfect_film": "O at 1.81, 1.84, 1.88 and 1.90 Å; nearest metal In at 2.84 Å", "moved_from_there_Å": 0.25, "s_electrons_gained_in_r²SCAN": 0.09, "initial-state_shift_in_r²SCAN_eV": -0.05, "of_which_the_change_from_the_perfect_film_eV": 0.27, "shift_with_the_hole_eV": {"r²SCAN": -0.53, "LAK": -0.56, "HSE06": -0.61}}, {"line": "Ga 2p of atom 46", "is": "a metal with a share of the trapped electrons", "neighbours": "O at 1.83, 1.88 and 1.93 Å; nearest metal Ga at 2.42 Å", "from_the_defect_Å": 2.96, "in_the_perfect_film": "O at 1.81, 1.81, 1.85 and 1.87 Å; nearest metal Zn at 2.71 Å", "moved_from_there_Å": 0.53, "s_electrons_gained_in_r²SCAN": 0.08, "initial-state_shift_in_r²SCAN_eV": -0.05, "of_which_the_change_from_the_perfect_film_eV": -0.21, "shift_with_the_hole_eV": {"r²SCAN": -0.52, "LAK": -0.55, "HSE06": -0.59}}], "other_atoms_within_4_Å": {"columns": "the atom (and its neighbours), its distance from the defect in Å, its initial-state shift in r²SCAN, and the change in that from the perfect film, in eV", "rows": ["Ga 33 (4 O) 2.43 0.32 0.89", "Zn 59 (4 O) 2.63 0.36 0.93", "In 6 (5 O) 2.65 -0.27 0.44", "O 122 (InGaZn) 2.68 -0.47 0.14", "O 77 (Ga2Zn) 2.92 0.44 0.79", "O 157 (InGaZn, was Ga2Zn) 2.97 -0.48 -0.63", "O 136 (Ga2Zn) 2.97 -0.41 0.35", "O 140 (InGaZn) 3.06 0.05 -0.10", "O 81 (Ga2Zn) 3.10 -0.27 0.24", "Ga 36 (4 O) 3.25 0.22 0.24", "O 88 (InGaZn) 3.30 -0.33 -0.50", "O 117 (In2Ga) 3.34 -0.32 0.00", "Zn 52 (4 O) 3.36 -0.48 -0.10", "O 144 (Ga2Zn) 3.70 0.18 0.45", "Zn 68 (4 O) 3.94 0.02 -0.18", "Ga 32 (5 O) 3.94 -0.47 -0.01", "O 92 (InGaZn2) 3.98 0.36 -0.33", "O 86 (In2Ga) 3.99 -0.18 0.24"]}, "initial-state_shifts_in_r²SCAN_of_the_cell's_95_O_other_than_a_hydroxyl's": {"mean_change_from_the_perfect_film_of_the_11_within_4_Å_eV": 0.06, "greatest_eV": {"here": 0.9, "at_the_same_sites_in_the_perfect_film": 0.94}, "number_over_+0.8_eV": {"here": 1, "at_the_same_sites_in_the_perfect_film": 2}}, "rough_addition_to_the_shifts_beside_the_defect_if_it_were_alone,_with_no_background_or_free_carriers,_as_a_point_charge_in_the_film's_calculated_static_permittivity_eV": -0.31, "mean_seconds_for_one_hole_on_16_vCPUs,_with_the_last_two_starting_from_r²SCAN's_orbitals": {"the start in PBEsol": 245, "r²SCAN": 412, "LAK": 533, "HSE06": 2436}, "run_times": ["r²SCAN ground state, with core levels and field gradients, in VASP, 2 runs (168 to 169 atoms): 566 to 896 s each on 16 vCPUs (AMD EPYC, Intel Xeon).", "single points with a core hole in r²SCAN, then LAK, then HSE06, in VASP, 3 runs (169 atoms): 2,353 to 4,452 s each on 16 vCPUs (AMD EPYC).", "LAK ground state, with core levels and field gradients, in VASP (169 atoms): 938 s on 16 vCPUs (Intel Xeon).", "HSE06 ground state, with core levels and field gradients, in VASP (169 atoms): 2,853 s on 16 vCPUs (Intel Xeon)."]}